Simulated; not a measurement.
{"material": "amorphous SiO₂/largely crystalline HfO₂ with an oxide layer of 75% Al and 25% Ac", "family": "dipole layers between amorphous silica and largely crystalline hafnia", "design": {"dopant": "Ac", "codopant": "Al", "share": 75}, "added_cations_1e14_per_cm2": {"Ac": 1.81, "Al": 5.44}, "method": "Learned potentials made this structure. NEP89 quenched the two films, and PET-MAD relaxed them, and then, with every mass set to 25 u, melted the middle of the stack at 5000 K, held it at 3200 K for 4.5 ps, cooled it to 1400 K in 9 ps and then to 100 K, and relaxed it. r²SCAN at 500 eV (PAW, Γ point, dipole correction) then relaxed it for up to 12 steps, towards 0.12 eV/Å. Atoms tagged 0 stayed where the potentials put them, and those tagged 2 moved as one body. The undoped stacks' and crystalline oxides' values were calculated beforehand in the DFT code, with the same PAW files. A threshold shift is the vacuum step of a blank, which is the same stack with a layer of HfO₂, less this stack's.", "check_against_measurements": "This method missed its check: for six elements, differences between mean shifts were 0.32 V off, where 0.25 was allowed and predicting no change gives 0.44. That supports a large change's direction, and not its size. The other quantities are unchecked. No measured shift was compared for Ac. Measured with Al alone, in other stacks: +40 mV for each 10¹⁴/cm² (Suarez-Segovia et al., IEEE Electron Device Letters), and +0.12 V for 0.56 nm of its oxide (Zheng et al., IEEE Transactions on Electron Devices, 2022).", "limits": "There is no silicon channel, gate metal or fixed charge, and the layer was put at the interface by hand. The potentials have no explicit long-range electrostatics. PET-MAD's energies favour large dipoles more than r²SCAN's do, so it probably exaggerates differences between layers. The slab's free faces can set its gap. The melt's height is fixed by an assumed volume for each oxide, which the added thickness mostly repeats.", "note": "This is one small glass. Its step scatters from glass to glass by 0.6 to 1.2 V, depending on the layer, so only the mean of many is a prediction. A state's shares are as the DFT code divides it among the atoms, and another division would give other shares.", "zero_of_the_shifts": "The blank only adds HfO₂ to HfO₂, which should shift nothing, yet its vacuum step lies 0.26 ± 0.05 V from that of the stack with no layer, for an unknown cause. So the zero of these shifts is unsure by about that much, and those from the blank were mostly more negative than the measured ones. This layer's mean shift is negative from the blank and positive from the stack with no layer, so the calculation doesn't show which way it moves a threshold.", "threshold_shift_of_all_cells_V": {"mean": -0.082, "standard_error": 0.082, "cells": 128, "mean_from_the_stack_with_no_layer": 0.183}, "r2SCAN": {"vacuum_step_hafnia_less_silica_eV": -1.598, "slab_gap_eV": 4.084, "highest_filled_state_shares": {"Si": 0.02, "O": 0.92, "Hf": 0.02, "Al": 0.0, "Ac": 0.04}, "lowest_empty_state_shares": {"Si": 0.0, "O": 0.4, "Hf": 0.6, "Al": 0.0, "Ac": 0.0}, "threshold_shift_V": 0.35, "largest_force_left_eV_per_angstrom": 0.095, "dopants": {"Ac": {"effective_coordination_number": 4.21, "oxygen_bond_angstrom": 2.44, "share_of_its_oxygens_on_Si": 0.42, "share_of_its_oxygens_on_Hf": 0.42}, "Al": {"effective_coordination_number": 4.28, "oxygen_bond_angstrom": 1.814, "share_of_its_oxygens_on_Si": 0.23, "share_of_its_oxygens_on_Hf": 0.73}}, "Si_O_Si_bridges": 44, "oxygens_on_one_Si": 8, "O_O_bonds": 0}, "structure_from_the_learned_potentials": {"cell_angstrom": [10.5, 10.5, 29.0], "elements": "Si O O O O O O Si O Si O O Si O Si Si O O O O O O O Si O Si Si Si O Si O O Si O Si O O O Si Si O O O O O O Si Si O O O O O O Si Si O O O O O Si Si O O O O Si O Si O Si Hf O O Hf O O Hf Hf Hf O O Hf O O Hf O O O O O O Hf Hf O O Hf O O O O O O O O Hf O O Hf O O Hf Hf O O Hf O O O O O O Hf O Hf O O O Hf O O O Hf Hf Hf Hf O O O O O Hf Hf O O O O O Al O Al O Al Al O Ac Al Al O Ac O O O", "tags": "11101010101011101001100101010110001111101001011000011100110100110100000121111222111222112121221211121112111222122122121122212111121221212121222211111111111111111111", "positions_angstrom": [[6.832, 3.608, 13.728], [2.456, 7.98, 11.94], [9.028, 6.468, 11.692], [4.388, 4.452, 6.325], [1.681, 6.81, 15.352], [7.135, 4.186, 6.258], [1.892, 2.726, 12.084], [8.097, 5.47, 6.634], [7.462, 2.448, 14.671], [2.338, 1.19, 6.07], [6.348, 1.519, 10.048], [5.652, 2.505, 7.703], [5.451, 7.385, 9.909], [6.899, 6.643, 10.086], [8.803, 4.863, 11.803], [0.326, 8.301, 8.695], [8.017, 9.018, 11.562], [5.387, 7.601, 8.303], [7.51, 8.94, 7.236], [6.282, 0.27, 12.347], [3.63, 6.256, 13.29], [2.685, 3.723, 8.038], [7.8, 0.941, 7.827], [1.21, 3.87, 11.15], [9.202, 10.196, 5.681], [6.813, 1.655, 11.611], [0.176, 9.542, 6.012], [3.111, 6.457, 11.773], [9.549, 5.746, 5.933], [2.524, 1.311, 11.594], [7.898, 4.34, 10.546], [5.148, 8.707, 6.041], [6.307, 1.23, 8.474], [0.181, 9.492, 7.626], [1.396, 8.979, 11.26], [5.201, 2.507, 16.205], [9.472, 8.094, 9.57], [4.239, 6.54, 10.584], [7.328, 5.254, 9.35], [5.132, 10.328, 6.297], [8.004, 4.584, 13.177], [1.743, 5.409, 6.097], [5.978, 4.854, 8.539], [2.078, 5.275, 11.264], [0.517, 6.892, 7.904], [3.106, 1.609, 10.039], [4.926, 4.094, 15.976], [0.481, 6.482, 6.33], [0.49, 7.967, 5.545], [2.345, 2.781, 5.612], [3.814, 0.568, 5.752], [5.533, 8.77, 10.753], [1.534, 8.621, 9.685], [10.25, 4.183, 11.749], [2.765, 4.144, 6.467], [6.256, 7.944, 6.972], [6.098, 2.894, 12.445], [5.852, 4.539, 14.713], [8.501, 5.274, 8.209], [3.297, 0.714, 12.871], [6.557, 0.323, 5.635], [7.849, 10.387, 6.565], [6.45, 9.191, 12.021], [10.443, 8.635, 11.917], [1.267, 0.123, 5.44], [1.076, 3.1, 9.7], [5.297, 0.058, 7.923], [2.272, 2.344, 8.783], [1.971, 1.234, 7.653], [5.749, 4.013, 7.149], [7.004, 6.656, 6.354], [9.161, 7.965, 11.15], [10.117, 2.165, 23.125], [7.269, 3.752, 19.789], [7.506, 9.02, 17.993], [0.854, 5.741, 19.467], [9.959, 0.442, 19.648], [3.719, 3.914, 23.551], [2.276, 7.412, 22.03], [4.867, 5.662, 23.118], [3.553, 3.772, 18.55], [2.026, 8.47, 17.611], [9.268, 7.687, 16.227], [10.115, 5.664, 23.133], [6.117, 5.663, 21.533], [6.159, 0.412, 23.499], [0.768, 2.018, 19.458], [1.991, 3.938, 19.886], [8.967, 7.415, 23.56], [4.632, 4.357, 19.997], [8.97, 0.421, 23.56], [2.03, 0.369, 19.888], [8.968, 3.913, 23.555], [4.866, 9.16, 23.123], [0.942, 9.203, 19.355], [0.866, 9.157, 21.548], [5.655, 0.187, 16.147], [8.709, 7.21, 18.096], [2.276, 2.208, 17.93], [0.91, 3.916, 23.498], [4.859, 7.266, 18.922], [3.318, 4.221, 15.815], [2.402, 5.661, 17.924], [3.394, 9.161, 21.736], [8.253, 0.338, 16.011], [0.208, 1.796, 14.456], [0.608, 8.468, 16.066], [8.646, 2.165, 21.736], [0.91, 0.414, 23.498], [7.532, 7.414, 22.026], [7.542, 5.562, 17.912], [3.718, 7.412, 23.55], [10.118, 9.164, 23.135], [6.019, 5.607, 19.351], [8.645, 9.166, 21.749], [3.391, 5.663, 21.734], [1.014, 2.251, 16.096], [0.873, 2.163, 21.542], [4.165, 7.055, 16.256], [7.065, 0.451, 19.764], [0.865, 5.667, 21.546], [3.397, 2.161, 21.741], [6.16, 3.919, 23.498], [8.773, 3.854, 18.255], [3.719, 0.41, 23.554], [6.026, 9.041, 19.424], [5.134, 4.731, 17.496], [1.003, 9.623, 14.544], [2.097, 7.399, 19.899], [7.533, 0.415, 22.032], [10.105, 7.571, 19.47], [8.644, 5.665, 21.745], [6.158, 7.409, 23.494], [8.676, 0.337, 18.014], [7.53, 3.916, 22.026], [4.109, 0.876, 17.232], [4.866, 2.162, 23.13], [8.387, 1.695, 11.846], [6.12, 2.169, 21.548], [7.26, 7.32, 19.875], [0.909, 7.415, 23.508], [6.12, 9.158, 21.541], [2.281, 3.912, 22.025], [2.282, 0.411, 22.027], [10.015, 5.546, 17.968], [0.694, 4.136, 16.042], [10.011, 3.733, 19.729], [1.413, 0.092, 11.396], [7.452, 2.142, 17.792], [3.296, 7.281, 14.673], [4.535, 9.78, 18.365], [3.373, 7.301, 17.891], [6.336, 8.366, 13.373], [2.692, 10.36, 14.295], [1.946, 5.271, 16.177], [10.061, 2.128, 17.62], [6.1, 8.471, 15.608], [6.354, 2.147, 19.589], [6.843, 1.557, 16.056], [10.378, 9.708, 17.565], [9.25, 0.403, 13.564], [4.774, 2.064, 18.784], [2.675, 0.903, 15.764], [3.698, 8.972, 14.606]]}, "structure_after_r2SCAN": {"cell_angstrom": [10.5, 10.5, 29.0], "elements": "Si O O O O O O Si O Si O O Si O Si Si O O O O O O O Si O Si Si Si O Si O O Si O Si O O O Si Si O O O O O O Si Si O O O O O O Si Si O O O O O Si Si O O O O Si O Si O Si Hf O O Hf O O Hf Hf Hf O O Hf O O Hf O O O O O O Hf Hf O O Hf O O O O O O O O Hf O O Hf O O Hf Hf O O Hf O O O O O O Hf O Hf O O O Hf O O O Hf Hf Hf Hf O O O O O Hf Hf O O O O O Al O Al O Al Al O Ac Al Al O Ac O O O", "tags": "11101010101011101001100101010110001111101001011000011100110100110100000121111222111222112121221211121112111222122122121122212111121221212121222211111111111111111111", "positions_angstrom": [[7.074, 3.463, 13.631], [2.532, 7.871, 11.897], [9.133, 6.407, 11.631], [4.388, 4.452, 6.325], [2.001, 6.54, 15.163], [7.135, 4.186, 6.258], [2.047, 2.655, 12.041], [8.097, 5.47, 6.634], [7.774, 2.303, 14.522], [2.338, 1.19, 6.07], [6.338, 1.444, 10.051], [5.652, 2.505, 7.703], [5.493, 7.371, 9.89], [6.935, 6.624, 10.084], [8.918, 4.804, 11.735], [0.326, 8.301, 8.695], [8.106, 8.976, 11.519], [5.387, 7.601, 8.303], [7.51, 8.94, 7.236], [6.438, 0.178, 12.372], [3.84, 6.08, 13.129], [2.685, 3.723, 8.038], [7.8, 0.941, 7.827], [1.308, 3.791, 11.141], [9.202, 10.196, 5.681], [6.93, 1.539, 11.565], [0.176, 9.542, 6.012], [3.204, 6.357, 11.684], [9.549, 5.746, 5.933], [2.648, 1.23, 11.527], [7.96, 4.307, 10.513], [5.148, 8.707, 6.041], [6.307, 1.23, 8.474], [0.181, 9.492, 7.626], [1.485, 8.901, 11.245], [5.506, 2.252, 16.027], [9.474, 8.086, 9.539], [4.275, 6.492, 10.468], [7.34, 5.23, 9.348], [5.132, 10.328, 6.297], [8.182, 4.518, 13.131], [1.743, 5.409, 6.097], [5.978, 4.854, 8.539], [2.156, 5.195, 11.193], [0.517, 6.892, 7.904], [3.156, 1.573, 9.971], [5.189, 3.825, 15.797], [0.481, 6.482, 6.33], [0.49, 7.967, 5.545], [2.345, 2.781, 5.612], [3.814, 0.568, 5.752], [5.583, 8.752, 10.734], [1.561, 8.586, 9.664], [10.354, 4.112, 11.732], [2.765, 4.144, 6.467], [6.256, 7.944, 6.972], [6.258, 2.793, 12.394], [6.096, 4.374, 14.594], [8.501, 5.274, 8.209], [3.523, 0.566, 12.693], [6.557, 0.323, 5.635], [7.849, 10.387, 6.565], [6.54, 9.107, 11.994], [10.521, 8.558, 11.879], [1.267, 0.123, 5.44], [1.082, 3.032, 9.703], [5.297, 0.058, 7.923], [2.272, 2.344, 8.783], [1.971, 1.234, 7.653], [5.749, 4.013, 7.149], [7.004, 6.656, 6.354], [9.225, 7.909, 11.114], [10.596, 1.847, 22.845], [7.741, 3.436, 19.526], [7.916, 8.71, 17.742], [1.275, 5.43, 19.202], [10.383, 0.137, 19.396], [4.198, 3.596, 23.272], [2.756, 7.095, 21.75], [5.346, 5.344, 22.838], [3.982, 3.414, 18.353], [2.386, 8.206, 17.358], [9.629, 7.382, 15.98], [10.594, 5.347, 22.854], [6.596, 5.345, 21.253], [6.638, 0.094, 23.22], [1.176, 1.7, 19.192], [2.437, 3.632, 19.649], [9.446, 7.098, 23.281], [5.113, 3.964, 19.78], [9.45, 0.103, 23.28], [2.475, 0.048, 19.607], [9.447, 3.595, 23.276], [5.345, 8.842, 22.844], [1.34, 8.911, 19.076], [1.346, 8.84, 21.269], [6.032, -0.049, 15.916], [9.128, 6.891, 17.853], [2.667, 1.907, 17.706], [1.389, 3.598, 23.218], [5.28, 6.927, 18.729], [3.579, 3.888, 15.634], [2.773, 5.362, 17.703], [3.874, 8.843, 21.456], [8.606, 0.112, 15.766], [0.649, 1.549, 14.226], [0.946, 8.2, 15.804], [9.125, 1.848, 21.456], [1.39, 0.097, 23.218], [8.011, 7.097, 21.747], [7.942, 5.247, 17.631], [4.198, 7.095, 23.271], [10.597, 8.846, 22.856], [6.441, 5.27, 19.088], [9.124, 8.849, 21.469], [3.87, 5.345, 21.455], [1.431, 2.032, 15.847], [1.352, 1.846, 21.263], [4.487, 6.777, 16.097], [7.503, 0.137, 19.492], [1.344, 5.35, 21.267], [3.876, 1.844, 21.462], [6.639, 3.602, 23.219], [9.218, 3.551, 17.962], [4.198, 0.093, 23.275], [6.452, 8.699, 19.163], [5.458, 4.468, 17.294], [1.315, 9.381, 14.311], [2.589, 7.099, 19.597], [8.012, 0.098, 21.752], [10.552, 7.258, 19.224], [9.123, 5.348, 21.466], [6.638, 7.091, 23.214], [9.058, 0.037, 17.744], [8.009, 3.598, 21.747], [4.469, 0.526, 17.007], [5.345, 1.845, 22.851], [8.51, 1.608, 11.669], [6.599, 1.851, 21.268], [7.71, 6.997, 19.605], [1.388, 7.097, 23.228], [6.599, 8.841, 21.262], [2.76, 3.595, 21.746], [2.761, 0.094, 21.748], [10.415, 5.262, 17.736], [0.97, 3.898, 15.851], [10.462, 3.438, 19.443], [1.493, 0.023, 11.398], [7.81, 1.859, 17.563], [3.619, 7.065, 14.547], [4.97, 9.359, 18.033], [3.725, 7.033, 17.762], [6.463, 8.136, 13.24], [2.988, 10.123, 14.092], [2.25, 5.006, 15.98], [10.449, 1.814, 17.362], [6.459, 8.173, 15.501], [6.79, 1.84, 19.304], [7.18, 1.323, 15.85], [10.726, 9.395, 17.326], [9.533, 0.286, 13.313], [5.172, 1.679, 18.575], [3.044, 0.641, 15.553], [3.986, 8.753, 14.474]]}, "run_times": ["melt and quench of 2 cells with the learned potential PET-MAD, 64 runs (164 atoms): 2,962 to 7,570 s each on 4 vCPUs (AMD EPYC).", "r²SCAN relaxation, 128 runs (164 atoms): 256 to 1,338 s each on 16 vCPUs (AMD EPYC, Intel Xeon).", "HSE06 single point, 4 runs (164 atoms): 573 to 1,251 s each on 16 vCPUs (AMD EPYC, Intel Xeon)."]}